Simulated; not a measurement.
{"formula": "CsErSiS4", "space_group": "P2_12_12_1", "property": "orbital make-up of the electronic states", "method": {"name": "r²SCAN+rVV10, with Löwdin's projections of the states", "program": "our DFT code", "known_error": "In our tests on 61 crystals, our DFT code and VASP agreed within 0.05 eV on a centre and 1 point on a share nine times in ten, but another choice of orbitals often changes a share by 10 to 60% of itself, and typically moves a centre by 0.1 eV, or by 0.3 for an early metal's d and 0.7 for a metal's p."}, "notes": ["Our DFT code projects the states on free atoms' orbitals, made orthogonal by Löwdin's method, and our own script averages over energy, so counts and shares are approximate.", "A shell's centre is the mean energy of the middle 80% of its filled states, over all its element's atoms, and its marks are the means around their 10% and 90% points. Its count includes its share of the bonds, so a formally empty shell has one too.", "Energies are from the valence-band top, and states are counted down to −17 eV. A shell may have gaps between its marks, so its centre is a mean and needn't be a level. Weight in a distant band can pull a mark far out, and the centre too.", "The shares of the highest filled and the lowest empty state are means over any states that are degenerate with them. Those within 0.3 eV can differ, since a flatter band nearby can outweigh that state.", "The rest of the states lies in shells that aren't named, such as most elements' outer s, or in no orbital, as between the atoms. Most metals' empty p shells aren't projected on, so their neighbours' counts and shares take in part of that weight.", "The empty d shell of Cs isn't projected on, so the other atoms' shares take in part of that weight.", "The d shell of Er is wide enough to take in part of the neighbours' states, so its weight in the filled states can be too high.", "These states are calculated without spin–orbit coupling, which would split Cs 5p.", "The remaining notes are on the crystal's structure and ground state.", "Er is calculated as trivalent, with its 4f electrons held in the core, so their moment and levels are left out. Its PAW file is pslibrary's, regenerated with an added f projector that was set by agreement with VASP.", "The gap in r²SCAN+rVV10 is usually too narrow, but the 4f levels that are left out, above all Pr's and Tb's, can really lie inside a wide gap, and make the real one narrower still."], "structure": {"cell": {"a": 6.267, "b": 6.633, "c": 17.537}, "sites": [["Cs", "4a", 0.001, 0.0102, 0.0309], ["Er", "4a", 0.2078, 0.5186, 0.7281], ["Si", "4a", 0.2098, 0.0205, 0.3324], ["S", "4a", 0.0571, 0.5155, 0.0955], ["S", "4a", 0.0641, 0.7465, 0.8528], ["S", "4a", 0.1021, 0.2459, 0.8437], ["S", "4a", 0.1055, 0.0769, 0.2196]], "relaxed_in": "r²SCAN+rVV10", "starting_structure": "a measured one from the Crystallography Open Database"}, "values": {"filled_shells": {"Cs 5p": {"electrons_per_atom": 6.0, "centre_eV": -7.37, "lower_mark_eV": -7.5, "upper_mark_eV": -6.9}, "Er 5d": {"electrons_per_atom": 1.7, "centre_eV": null, "lower_mark_eV": null, "upper_mark_eV": -0.7}, "Si 3p": {"electrons_per_atom": 2.2, "centre_eV": null, "lower_mark_eV": null, "upper_mark_eV": -2.7}, "S 3p": {"electrons_per_atom": 4.8, "centre_eV": -1.82, "lower_mark_eV": -4.4, "upper_mark_eV": -0.4}}, "shares_within_0.3_eV_of_the_valence_band_top_percent": {"S 3p": 94, "Er 5d": 3, "the rest": 3}, "shares_within_0.3_eV_of_the_conduction_band_bottom_percent": {"Er 5d": 62, "S 3p": 12, "Si 3p": 4, "the rest": 22}, "shares_of_the_highest_filled_state_percent": {"S 3p": 96, "Er 5d": 2, "the rest": 2}, "shares_of_the_lowest_empty_state_percent": {"Er 5d": 61, "S 3p": 13, "Si 3p": 4, "the rest": 22}}, "ground_state": {"method": "r²SCAN+rVV10", "program": "our DFT code", "energy_above_hull_meV_per_atom": 0, "magnetic_order_without_4f_moments": "none"}, "notes_on_the_results": {"notes": ["Part of Er 5d lies far down, among the s bands, which pull its lower mark down to −11.9 eV, and can pull its centre too, which comes out at −3.31 eV, so neither is given as a value.", "Part of Si 3p lies far down, among the s bands, which pull its lower mark down to −12.0 eV, and can pull its centre too, which comes out at −6.52 eV, so neither is given as a value.", "The highest energy at which Cs 5p holds most of the states is −7.12 eV, and the next band begins 0.75 eV above that."]}, "run_times": {"this_property": ["Our DFT code, r²SCAN+rVV10 single point with density of states (28 atoms, 48 k-points, 324-point k-mesh for the density of states): 2.1 min on 16 vCPUs (AMD EPYC)."]}}